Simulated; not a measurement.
{"formula": "ThRhGa", "space_group": "P-62m", "property": "dilute substitutional solute", "of": {"solute": "Mn"}, "method": {"name": "r²SCAN supercell, relaxed in a fixed cell and corrected for its strain", "program": "dft", "known_error": "In pure non-magnetic metals, plain r²SCAN missed 22 measured heats of solution by 0.13 eV on average and up to 0.5, 32 changes of volume by 0.6 Å³ and up to 3.8, with transition metals' the worst, and 18 bindings with a vacancy by 0.07 eV and up to 0.2, and all three heats at saturation were 0.3 to 0.7 eV too high; no compound was checked."}, "notes": ["One atom of Mn took the place of one of Rh or Ga or Th in a supercell of 54 atoms that repeats every 10.9 Å, and the atoms were relaxed in the fixed cell. Each of four unlike sites was calculated.", "An element's sites are numbered in the order in which the structure lists them.", "The values leave out spin–orbit coupling."], "structure": {"cell": {"a": 7.183, "c": 4.092}, "sites": [["Th", "3f", 0.4154, 0, 0], ["Rh", "1a", 0, 0, 0], ["Rh", "2d", "1/3", "2/3", 0.5], ["Ga", "3g", 0.7664, 0, 0.5]], "relaxed_in": "r²SCAN", "starting_structure": "a calculated one from the Materials Project"}, "values": {"replaces": "Rh", "site": ["Rh", "1a", 0, 0, 0], "heat_of_solution_from_its_element_eV": 0.15, "chemical_potential_of_the_replaced_atom_for_that_heat_from_its_element_eV": -1.51, "heat_of_solution_at_saturation_eV": 0.22, "change_of_volume_Å3_per_solute_atom": 1.3, "solute_moment_μB": 3.4}, "ground_state": {"method": "r²SCAN", "program": "dft", "energy_above_hull_meV_per_atom": 0, "magnetic_order": "none"}, "notes_on_the_results": {"notes": ["Its heat of solution on Rh1 is 0.15 eV, counted from antiferromagnetic δ-Mn (space group Im-3m, lower in r²SCAN than its usual form). That is for the growth of the host that favours the solute most, with a chemical potential, counted from the element at 0 K, of −1.51 eV for Rh, in equilibrium with solid ThGa₂ from the Materials Project and solid ThRh from the Materials Project. The heat would be 0.26 eV on Ga, 0.78 eV on Rh2 and 0.90 eV on Th, in the growth that favours each. So those differences needn't be site preferences. The Mn prefers the site of Rh1 to that of Ga by 0.11 eV where the host is grown poorest in Rh or Ga, and the site of Ga to that of Rh1 by 0.12 eV where it is poorest in Th. At saturation the heat on Rh1 is 0.22 eV, with chemical potentials, counted from the elements at 0 K, of −0.07 eV for Mn and −1.51 eV for Rh, in equilibrium with solid ThGa₂ from the Materials Project, solid ThRh from the Materials Project and solid ThMn₂Ga₂ from our own calculations. That heat depends on how stable solid ThMn₂Ga₂ really is, for which only a predicted structure was used. The higher the heat at saturation, the less dissolves.", "With the Mn on Rh1, relaxing moves the nearest atoms: 6 Ga by under 0.01 Å; 3 Th by 0.06 Å outwards. The Mn stays on the site, and as nearest neighbours has 6 Ga at 2.65 Å and 3 Th at 3.05 Å. By the cell's stress and the host's bulk modulus, each atom of Mn would swell the crystal by 1.3 Å³, or 7% of a mean atom's volume. The Mn has a moment of 3.42 μB. A real solute's may fluctuate or be screened, which this calculation can't show, and its size and heat depend on it. The cell has a net moment of 3.24 μB, along the solute's.", "On Ga the Mn would change the volume by +1.7 Å³, has a moment of 3.98 μB, and has 4 Rh at 2.63 to 2.87 Å and 2 Ga at 2.83 Å. On Rh2 it would change the volume by +2.1 Å³, has a moment of 3.42 μB, and has 3 Ga at 2.75 Å and 6 Th at 3.03 Å. On Th it would change the volume by −11.9 Å³, has a moment of 4.29 μB, and has 5 Rh at 2.76 to 2.95 Å and 6 Ga at 3.08 to 3.40 Å.", "No site between the atoms was calculated. Each cell was relaxed again after the Mn had been pushed 0.3 Å off its place, so that no symmetry could hold it. That gained no more than 0.02 eV. A lower form may still have been missed. Zero-point motion and the entropy of vibrations are left out."]}, "run_times": {"this_property": ["Choice of a supercell: 2 s on 16 vCPUs (AMD EPYC).", "r²SCAN single point, 11 runs: from 33 s (9 atoms, 1,050 k-points) to 15 min (54 atoms, 175 k-points, spin-polarised) on 16 vCPUs, summing to 56 min.", "r²SCAN relaxation in a fixed cell, 16 runs (54 atoms, 3×3×3 k-mesh): from 39 s (4 steps) to 7.3 min (spin-polarised, 5 steps) on 16 vCPUs, summing to 55 min.", "Together these used 30 vCPU-hours.", "Its runs, timed or not, include those on the perfect crystal, but not any shared ones behind its elements' energies and its competing phases."]}}